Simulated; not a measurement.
{"formula": "Sc6PtSn2", "space_group": "P-62m", "property": "magnetic ordering temperature, exchange couplings and magnons", "method": {"name": "r²SCAN linear response, with a classical Monte Carlo", "program": "The DFT code and UppASD 6.0.2"}, "notes": ["The spins are turned slightly, with all the electrons free to relax, and the energy is mapped on E = −Σ J e·e over pairs of unit vectors, so a positive J favours parallel spins.", "The Curie–Weiss temperature is much rougher than an ordering temperature, and can have the wrong sign where couplings compete.", "A coupling's neighbours are the number of such pairs that an atom of its first site has, on average.", "An element's sites are numbered as they come in the structure.", "The values leave out spin–orbit coupling.", "The remaining notes are on the crystal's structure and ground state.", "r²SCAN can give a metal moments that are too large, or that the real one lacks, and can choose the wrong order."], "caution": "Some of these results are doubtful; see the notes after them.", "values": {"curie_temperature_K": 305, "mean_field_temperature_K": 373, "curie_weiss_temperature_K": 373, "model_keeps_the_order": true, "magnon_bandwidth_meV": 240, "spin_wave_stiffness_meV_Å2": 812, "exchange_stiffness_pJ_per_m": 5.6, "mean_spins_with_what_they_induce_μB": {"Sc1": 1.16}, "chief_couplings": [{"pair": "Sc1–Sc1", "distance_Å": 3.8, "neighbours": 2, "J_meV": 14.3}, {"pair": "Sc1–Sc1", "distance_Å": 4.19, "neighbours": 4, "J_meV": 7.5}, {"pair": "Sc1–Sc1", "distance_Å": 5.4, "neighbours": 2, "J_meV": -2.8}, {"pair": "Sc1–Sc1", "distance_Å": 5.66, "neighbours": 8, "J_meV": 3.9}, {"pair": "Sc1–Sc1", "distance_Å": 6.61, "neighbours": 4, "J_meV": 0.6}, {"pair": "Sc1–Sc1", "distance_Å": 7.61, "neighbours": 2, "J_meV": -1.7}, {"pair": "Sc1–Sc1", "distance_Å": 8.25, "neighbours": 2, "J_meV": 0.8}]}, "structure": {"cell": {"a": 7.878, "c": 3.804}, "sites": [["Sc", "3f", 0.3957, 0, 0], ["Sc", "3g", 0.7544, 0, 0.5], ["Pt", "1a", 0, 0, 0], ["Sn", "2d", "1/3", "2/3", 0.5]], "relaxed_in": "r²SCAN", "starting_structure": "a calculated one from the Alexandria database"}, "ground_state": {"method": "r²SCAN", "program": "dft", "energy_above_hull_meV_per_atom": 26, "magnetic_order": "ferromagnetic"}, "notes_on_the_results": {"notes": ["In this calculation it is a metal. The moments on Sc2 (0.49 μB) and Sn (0.11 μB) count as induced, and not as spins. Induced moments are by Hirshfeld's partitioning.", "All of one atom's couplings add up to: Sc1 +96.5 meV. The model fades them out between 12 and 24 Å, and each sum is of the faded ones, though the chief couplings are given whole.", "In the model this order is stable against every small turn, so no spiral, canting or other order lies lower.", "Moments this small change their size as they turn, which the model leaves out, so the temperatures may be wrong by a factor of two or more.", "The magnons are from linear spin-wave theory without anisotropy. Their stiffness is the geometric mean of three principal values that run from 730 to 1000 meV Å². The higher magnons would be broadened by the electrons' spin flips. The model holds these small moments at a fixed size, so its magnons may be far off.", "The response is on a k-mesh of 637 points, with a smearing of 0.1 eV.", "A metal's distant couplings converge slowly. In our test on 142 metals of up to 16 atoms, by the force theorem, a k-mesh 1.5 times as fine, with the couplings faded out by 36 Å, changed the mean-field temperature by a median 1%. It changed those stiffnesses and magnon speeds that we would give as values by a median 3%, and one in ten by over 14%, and it reversed the order's stability against small turns in 9 of the metals."]}, "run_times": {"this_property": ["r²SCAN single point (9 atoms, 112 k-points, spin-polarised, light settings): 15 s on 4 vCPUs (AMD EPYC).", "r²SCAN single point with exchange couplings (9 atoms, 637 k-points, spin-polarised): 16 min on 16 vCPUs (Intel Xeon).", "UppASD, classical Heisenberg Monte Carlo temperature scan with the model's ground state and spin waves (3 spins and 1,278 couplings per cell, supercells of some thousands of spins): 6.3 min on 2 vCPUs (AMD EPYC).", "Together these used 4.4 vCPU-hours."]}}